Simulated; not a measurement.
{"formula": "TlAsS2", "space_group": "P2_1/c", "property": "the gap in a hybrid whose share of exact exchange follows the crystal's screening", "method": {"name": "a dielectric-dependent hybrid, starting from the crystal as relaxed in r²SCAN+rVV10", "program": "dft", "run_in": "DD-r²SCANH with spin–orbit coupling", "in_general": "DD-r²SCANH is r²SCAN with a share 1/ε∞ of exact exchange at every range. Elements beyond Ni bring spin–orbit coupling, except beside some lanthanides. Zero-point motion, narrowing wide gaps by up to 1 eV, is omitted. Allowing for both, over 39 solids (Riemelmoser et al., 2026, Nat. Commun. 17, 8323) its mean error was 0.1 eV for gaps under 4.5 eV and 0.4 above. HSE06 rivals it only below 2 eV. The DFT code gives the permittivity and the levels, and our own scripts find the band edges among them.", "caveats": ["This hybrid has no fitted number, but its authors chose r²SCAN as its base by agreement with measured band gaps, and this crystal may have been among those compared."]}, "structure": {"cell": {"a": 6.097, "b": 11.36, "c": 12.3, "beta": 104.65}, "sites": [["Tl", "4e", 0.165, 0.1864, 0.0539], ["Tl", "4e", 0.2677, 0.5572, 0.8992], ["As", "4e", 0.2244, 0.6648, 0.1941], ["As", "4e", 0.4635, 0.0886, 0.8632], ["S", "4e", 0.1874, 0.5577, 0.6497], ["S", "4e", 0.2679, 0.0388, 0.681], ["S", "4e", 0.2788, 0.6851, 0.3754], ["S", "4e", 0.421, 0.2109, 0.3319]], "relaxed_in": "r²SCAN+rVV10", "starting_structure": "a measured one from the Crystallography Open Database"}, "values": {"band_gap_by_DD-r²SCANH_in_eV": 2.31, "excess_of_the_least_direct_gap_over_the_band_gap_by_DD-r²SCANH_in_eV": 0.2, "electronic_permittivity_by_r²SCAN": 7.74}, "notes_on_the_results": {"notes": ["The DFT code calculated the crystal as relaxed in r²SCAN+rVV10, with no atom moved, in the dielectric-dependent hybrid DD-r²SCANH, which here is r²SCAN with 12.9% exact exchange at every range.", "That share is the inverse of the electronic permittivity, which by perturbation theory in r²SCAN is 7.74, the mean of the principal values 7.02, 7.50 and 8.70.", "Band gap in DD-r²SCANH, with spin–orbit coupling: 2.31 eV, indirect, from a point near k = (0.42, 0.04, −0.43) to Γ. The least direct gap is 2.51 eV, at a point near k = (0.48, 0, −0.15). Without the coupling the band gap is 2.40 eV. The change that the coupling makes was found on a coarser k-mesh. Here k is in the reciprocal axes of the conventional cell."]}, "run_times": {"this_calculation": ["r²SCAN DFPT permittivity and Born charges with their ground state (32 atoms, 20 k-points, further k-points of its own for the field's response): 4.8 min on 16 vCPUs (Intel Xeon).", "r²SCAN-based global hybrid single point with band energies, 2 runs (32 atoms, bands at 10 k-points): 3.0 min (6 k-points) and 6.6 min (12 k-points) on 32 vCPUs (AMD EPYC).", "r²SCAN+SOC single point with band energies (32 atoms, 12 k-points, with a search for the band edges over many further k-points): 44 s on 16 vCPUs (Intel Xeon).", "r²SCAN-based global hybrid+SOC single point with band energies (32 atoms, 6 k-points, bands at 3 k-points): 12 min on 32 vCPUs (AMD EPYC).", "Together these used 13 vCPU-hours."]}}